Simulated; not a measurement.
{"formula": "SrCoRhO6", "space_group": "P1", "property": "orbital make-up of the electronic states", "method": {"name": "r²SCAN+U (U = 2.3 eV on Co), with Löwdin's projections of the states", "program": "our DFT code", "known_error": "In our tests on eleven compounds of Cr to Ni, VASP's U, which acts on other orbitals than our DFT code's, gave the d states 1 to 9 points more of the valence edge, in one made the lowest empty state another band's, and moved the d states' centre up by up to 0.4 eV and the anion's p down by up to 0.6 in the five where those were compared, while another choice of orbitals often changes a share by 10 to 60% of itself."}, "notes": ["Our DFT code projects the states on free atoms' orbitals, made orthogonal by Löwdin's method, and our own script averages over energy, so counts and shares are approximate.", "A shell's centre is the mean energy of the middle 80% of its filled states, over all its element's atoms, and its marks are the means around their 10% and 90% points. Its count includes its share of the bonds, so a formally empty shell has one too.", "What a shell has below the lowest energy that is counted, as in the 2s bands of N, O and F, is left out, so its count can be short.", "Energies are from the valence-band top, and states are counted down to −12 eV. A shell may have gaps between its marks, so its centre is a mean and needn't be a level. Weight in a distant band can pull a mark far out, and the centre too.", "The U lowers the filled states of the shell that it acts on and raises the empty ones, so these figures depend on its size.", "The shares of the highest filled and the lowest empty state are means over any states that are degenerate with them. Those within 0.3 eV can differ, since a flatter band nearby can outweigh that state.", "The rest of the states lies in shells that aren't named, such as most elements' outer s, or in no orbital, as between the atoms. Most metals' empty p shells aren't projected on, so their neighbours' counts and shares take in part of that weight.", "The empty d shell of Sr is projected on for the shares, and not for the counts.", "The d shell of Sr is wide enough to take in part of the neighbours' states, so its weight in the filled states can be too high.", "The remaining notes are on the crystal's structure and ground state.", "The crystal's structure is within 0.1 Å of space group P312.", "r²SCAN+U can choose the wrong magnetic order, or give one to a crystal that really has none.", "With a U, an order of the d orbitals can distort a crystal far more than it really does."], "caution": "The crystal's structure or ground state is in some doubt; see the notes after the results.", "structure": {"cell": {"a": 4.968, "b": 5, "c": 5.41, "alpha": 89.95, "beta": 89.7, "gamma": 60.62}, "sites": [["Sr", "1a", 0, 0, 0], ["Co", "1a", 0.3296, 0.3277, 0.5007], ["Rh", "1a", 0.6657, 0.668, 0.5013], ["O", "1a", 0.0058, 0.6203, 0.3051], ["O", "1a", 0.0125, 0.3715, 0.6956], ["O", "1a", 0.3682, 0.0161, 0.3084], ["O", "1a", 0.3686, 0.6195, 0.6917], ["O", "1a", 0.6184, 0.0045, 0.6989], ["O", "1a", 0.6242, 0.3675, 0.3116]], "relaxed_in": "r²SCAN+U (U = 2.3 eV on Co)", "starting_structure": "a calculated one from the Alexandria database"}, "values": {"filled_shells": {"Co 3d": {"electrons_per_atom": 6.9, "centre_eV": -3.49, "lower_mark_eV": -5.9, "upper_mark_eV": -0.8}, "Rh 4d": {"electrons_per_atom": 6.5, "centre_eV": -4.44, "lower_mark_eV": -6.3, "upper_mark_eV": -0.7}, "O 2p": {"electrons_per_atom": 4.8, "centre_eV": -2.78, "lower_mark_eV": -5.8, "upper_mark_eV": -0.6}}, "shares_within_0.3_eV_of_the_valence_band_top_percent": {"O 2p": 67, "Rh 4d": 17, "Co 3d": 13, "Sr 4d": 1, "the rest": 2}, "shares_within_0.3_eV_of_the_conduction_band_bottom_percent": {"O 2p": 51, "Rh 4d": 36, "Co 3d": 9, "Sr 4d": 2, "the rest": 2}, "shares_of_the_highest_filled_state_percent": {"O 2p": 64, "Rh 4d": 22, "Co 3d": 11, "the rest": 2}, "shares_of_the_lowest_empty_state_percent": {"O 2p": 52, "Rh 4d": 35, "Co 3d": 10, "the rest": 3}}, "ground_state": {"method": "r²SCAN+U", "program": "our DFT code", "energy_above_hull_meV_per_atom": 84, "magnetic_order": "antiferromagnetic"}, "notes_on_the_results": {"notes": ["The remaining notes are on the crystal's structure and ground state.", "The crystal's relaxation began in space group P312 with 9 atoms in the primitive cell, and didn't keep that symmetry.", "The electrons with a U may settle in several states, and this is the lowest that a search found in this cell.", "The crystal has moments on Rh, which has no U, and in our tests on such compounds the gap in r²SCAN+U was typically a third of HSE06's.", "The ground state leaves out spin–orbit coupling, which is strong on Rh, and can change or remove the moments, and with them the order and any gap."]}, "run_times": {"this_property": ["Our DFT code, r²SCAN+U single point with density of states, 2 runs (18 atoms, 175 k-points, 832-point k-mesh for the density of states, spin-polarised): 5.5 to 5.6 min each on 16 vCPUs (AMD EPYC).", "Of these, the runs added for the analysis of the shells (methods run: r²SCAN+U) used 90 vCPU-minutes.", "Of these, the runs added for the analysis of the band edges (methods run: r²SCAN+U) used 88 vCPU-minutes.", "A calculation may also rest on runs that weren't added for it."]}}